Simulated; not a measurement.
{"step": "SiICH3* → SiCH3* + I*", "face": "HfSi(210)", "about": "Part of a network of reactions for the thermal atomic layer deposition of HfSi on itself. The slab was cut from the crystal at rev-vdW-DF2's lattice (a = 6.878, b = 3.778, c = 5.234 Å), and is 6.0 Å thick, with its lowest 42% of atoms held and Si outermost. In rev-vdW-DF2 it had the lowest surface energy of 39 endings of 9 low-index faces that aren't polar, each in its smallest cell, at chemical potentials midway between those of the film's equilibria with its two neighbouring solids. In rev-vdW-DF2's tests of this slab with Cl, CO and an adatom, a finer k-mesh than the energies' moved an energy of adsorption by up to 0.004 eV (0.2%), a wider cell (where the site was the same) by 0.009 eV (0.5%), and more held layers by 0.07 eV (4.1%), where the percentages are of those energies' mean size.", "method": "Plane-wave PAW DFT in our DFT code. rev-vdW-DF2 made the structures and vibrations, from starts that learned potentials proposed, and r²SCAN+rVV10, optB88-vdW and RPBE are single points on those structures. optB88-vdW is close kin to rev-vdW-DF2, so their agreement shows little, and RPBE has no dispersion, so it binds large fragments too weakly. A star marks what is adsorbed. Each fragment is alone in its cell on a clean face, where a film that grows is crowded and rough. Energies are electronic, with no zero-point energy unless they say so. The slab is Hf24Si24, with its lowest 20 atoms held, in a cell of 1.07 nm² by 22.5 Å, with a dipole correction. Its k-mesh is 2×2 shifted for structures and 3×3 for energies, which are extrapolated from a Gaussian smearing of 0.2 eV. Each energy had a search for lower electronic states. rev-vdW-DF2's also tested for a magnet, and the other methods have spin only where it found one. Wavenumbers are with the slab held still, so by the reduced mass the stretch of a bond to one of its atoms is too low, by up to about half where that atom is much the lighter. Reactants and products are each at their lowest found, and apart, from runs that aren't among those timed here. Atoms count as bonded within 1.22 times the sum of their covalent radii plus 0.1 Å, and hollows of different stacking aren't told apart.", "search": "The learned potential PET-MAD began 18 scans and 40 guesses with the bonds half made, and refined the lowest, which it also tried at 24 other places. Another learned potential climbed from 32 copies of the lowest tops. DFT tried 4 of the lowest paths, and a lower one may exist. Moves between sites and conformers are taken to be faster than the step. One calculator jumped between all these structures, which is the likely cause of any warning on its trajectory's energy.", "known_errors": ["Against 15 barriers of small molecules on Ru, Rh, Ir and NiAl, derived from measurements (three are those of functionals that match molecular beams, one of them RPBE), the mean absolute error was 0.41 eV (46% of the mean size) in rev-vdW-DF2, 0.50 (55%) in r²SCAN+rVV10, 0.35 (39%) in optB88-vdW and 0.16 (18%) in RPBE. On average rev-vdW-DF2 put the 7 from the gas 0.56 eV (77%) too low, the 5 splittings on the surface 0.29 eV (31%) too low and the 3 recombinations 0.28 eV (22%) too high. In rev-vdW-DF2, 29 differences between them of over 0.2 eV (0.87 on average) were 58% off, and 86% had the right sign. So rev-vdW-DF2 missed our pass mark (0.2 eV and 25%, with differences under 50% off and 85% right in sign). RPBE met it. Trends between faces are barely tested. No measured case had a halogen, a precursor or a large ligand, or was on Mo or a silicide.", "A random 162 steps were searched again on PET-MAD alone, about three times as hard and from another seed. In rev-vdW-DF2 its top was over 0.1 eV lower (about 14% of a typical barrier) in 24, and that much higher in 11. Only 10 of the lower ones were converged saddles that lead to the products, and those were at most 0.5 eV lower.", "As a test of the program alone, VASP made r²SCAN+rVV10 single points on the same structures for 1099 steps of smaller fragments without spin. Its barriers differed from our DFT code's by a mean 0.004 eV (0.6% of their mean size), and by at most 0.03."], "outcome": "The top is a saddle that was converged on DFT's forces, with a negative curvature along its mode. DFT relaxations from its two sides gave the structures before and after it. Those could stop at 0.05 eV/Å, so either may be a shelf and no true minimum.", "top_above_the_reactants_eV": {"rev-vdW-DF2": 0.17, "r²SCAN+rVV10": 0.17, "optB88-vdW": 0.17, "RPBE": 0.2, "range": "0.03 eV, 17% of their mean size (0.00 eV without RPBE)"}, "reaction_energy_eV": {"rev-vdW-DF2": 0.18, "r²SCAN+rVV10": 0.16, "optB88-vdW": 0.19, "RPBE": 0.16, "range": "0.03 eV, 17% of their mean size (0.03 eV without RPBE)", "signs": "agree"}, "rates": {"about": "By transition-state theory, at kT/h over the highest in free energy of the top and the two sides, with no tunnelling, diffusion or count of equivalent paths. Where two fragments meet, a constant is per site, and is to be multiplied by both coverages. The adsorbate's atoms vibrate harmonically on a rigid slab, with imaginary modes and those under 50 cm⁻¹ raised to that, which understates the entropy of what is loosely bound.", "°C": [200, 300, 400], "forward": {"rev-vdW-DF2_zero_point_change_to_the_top_eV": -0.01, "rev-vdW-DF2_prefactor_over_the_top_at_300_°C_per_s": "3.1e+12", "log10_rate_constant_per_s": {"rev-vdW-DF2": [10.7, 11.0, 11.3], "r²SCAN+rVV10": [10.7, 11.0, 11.3], "optB88-vdW": [10.7, 11.0, 11.3], "RPBE": [10.4, 10.8, 11.1], "range": [0.3, 0.2, 0.2], "range_without_RPBE": [0.0, 0.0, 0.0]}}, "backward": {"rev-vdW-DF2_zero_point_change_to_the_top_eV": 0.01, "rev-vdW-DF2_prefactor_over_the_top_at_300_°C_per_s": "6.5e+11", "log10_rate_constant_per_s": {"rev-vdW-DF2": [11.7, 11.7, 11.7], "r²SCAN+rVV10": [11.6, 11.6, 11.6], "optB88-vdW": [11.9, 11.9, 11.9], "RPBE": [11.2, 11.3, 11.4], "range": [0.7, 0.6, 0.5], "range_without_RPBE": [0.3, 0.3, 0.3]}}}, "in_rev-vdW-DF2": {"apart": {"SiICH3*": "Si to 2 Hf and 1 Si; I to 1 Hf", "SiCH3*": "Si to 3 Hf and 1 Si", "I*": "I to 1 Hf"}, "along_the_path": {"before": {"eV_against_the_top_on_the_structures_mesh": -0.12, "parting_Si5–I6_Å": 2.8, "bonded": "Si to 2 Hf and 1 Si; I to 1 Hf"}, "top": {"eV_against_the_top_on_the_structures_mesh": 0.0, "parting_Si5–I6_Å": 3.37, "bonded": "Si to 2 Hf and 1 Si; I to 1 Hf"}, "after": {"eV_against_the_top_on_the_structures_mesh": -0.06, "parting_Si5–I6_Å": 3.71, "bonded": "Si to 2 Hf and 1 Si; I to 2 Hf"}}, "at_the_top": {"bonds_to_the_slab_Å": {"Si5–Si(s)": [2.34], "Si5–Hf(s)": [2.54, 3.09], "I6–Hf(s)": [2.92]}, "own_bonds_Å": {"C1–H2": 1.1, "C1–H3": 1.1, "C1–H4": 1.1, "C1–Si5": 1.89}, "bader_charge_e": -0.67, "bader_charges_e": {"C1": -0.71, "H2": 0.03, "H3": 0.02, "H4": 0.04, "Si5": 0.47, "I6": -0.52}, "work_function_eV": {"clean": 4.4, "with_it": 4.38}, "d_band_centre_of_the_bonded_atoms_when_clean_eV": 1.42, "largest_move_of_a_slab_atom_Å": 0.22, "wavenumbers_cm-1": "25i 40 84 95 107 112 144 225 267 678 735 750 1213 1387 1395 2946 3024 3042", "structure_Å": "C1 0.00 0.00 3.28; H2 -0.25 0.86 3.92; H3 -0.73 -0.80 3.47; H4 1.00 -0.36 3.54; Si5 -0.12 0.51 1.46; I6 2.31 2.68 2.32; Hf(s) -1.00 1.10 -0.85; Hf(s) 2.31 1.33 -0.26; Si(s) 0.79 -1.07 -0.02"}}, "run_times": ["a search for a fragment's poses with the learned potential PET-MAD (54 atoms): 295 s on 16 vCPUs (AMD EPYC).", "a search for a step's saddles with the learned potential PET-MAD (54 atoms): 329 s on 16 vCPUs (Intel Xeon).", "rev-vdW-DF2 search for a saddle and its ends in our DFT code, with the learned potential PET-MAD choosing the steps, 2 runs (54 atoms): 348 to 378 s each on 16 vCPUs (AMD EPYC, Intel Xeon).", "rev-vdW-DF2 relaxation of a slab in our DFT code (48 atoms): 69 s on 16 vCPUs (Intel Xeon).", "rev-vdW-DF2 single point on a slab in our DFT code, with a search for lower electronic states, 3 runs (48 to 54 atoms): 25 to 259 s each on 16 vCPUs (Intel Xeon).", "r²SCAN+rVV10 single point on a slab in our DFT code, with a search for lower electronic states, 2 runs (48 to 54 atoms): 90 to 215 s each on 16 vCPUs (AMD EPYC, Intel Xeon).", "optB88-vdW single point on a slab in our DFT code, with a search for lower electronic states, 2 runs (48 to 54 atoms): 50 to 59 s each on 16 vCPUs (AMD EPYC, Intel Xeon).", "RPBE single point on a slab in our DFT code, with a search for lower electronic states, 2 runs (48 to 54 atoms): 24 to 29 s each on 16 vCPUs (AMD EPYC).", "searches for saddles and their ends with a learned potential, and not DFT (54 atoms): 17 s on one shared H100.", "rev-vdW-DF2 force constants of an adsorbate by finite differences in our DFT code (54 atoms): 1,205 s on 16 vCPUs (Intel Xeon)."]}